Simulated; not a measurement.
{"series": "Wet etching by water, with 1 further water molecule: SiF₃ bound to SiH₃ through a bridge", "what_changes": "the bridge", "about": "These values are gathered from the members' own records, and the series may have further members that aren't given here. A pair of members is compared in the methods that have both. The methods disagree on it if two put it in opposite orders, each by more than any stated margin, and it's otherwise too close to tell if one is within that margin. Signs are counted likewise. A percentage is null where the mean size is within the margin. Agreement between methods doesn't show that they're right.", "quantities": [{"quantity": "the free-energy barrier at 25 °C, in kJ/mol, as the largest rise from the separate reactants, their complex or an intermediate", "methods_and_checks": ["Each cluster is a free molecule, whose name gives the bond that breaks after a dash, or as atoms 1 and 2 of its SMILES, and one step's rate isn't a film's etch rate. The functionals' values are def2-TZVPD single points by PySCF 2.15.1, in SMD water unless another continuum is named, on B3LYP-D4's structures, which a learned potential proposed, and with B3LYP-D4's vibrations. Any CCSD(T) is Psi4 1.11's DLPNO, with MP2's correction to the basis limit and ωB97M-V's solvation. The separate reactants are the cluster alone, and the etchant with its waters, each at 1 mol/L but for water, which is pure. Every method's barrier is along the path whose top is the lowest found by ωB97M-V, though it may start from a minimum beside that path, and every method's highest free energy is on that same path, which needn't be the lowest by the other methods. These calculations missed their check against measurements. ωB97M-V's barriers are 13 kJ/mol (17%) off on average for molecules in water, and order 49 of 53 clearly different pairs rightly, but its differences are about as far off as the measured ones are large. Against films' etch rates it's 27 kJ/mol (30%) off for Si, Ge and their compounds, and 44 (54%) too low for metals' oxides. It orders only 24 of 35 clear pairs of films rightly, and wrongly makes nitride faster than silica in dilute HF, and Ge slower than Si in H₂O₂."], "members": [{"member": "SiF₃–OSiH₃", "note": "Associative.", "ωB97M-V": 53.3, "PBE0-D3(BJ)": 52.2, "r²SCAN-D4": 43.6, "LC-ωPBE-D3(BJ)": 52.3, "CCSD(T)": 66.1, "ωB97M-V in C-PCM": 62.1}, {"member": "SiF₃–NHSiH₃", "note": "Associative.", "ωB97M-V": 56.9, "PBE0-D3(BJ)": 55.7, "r²SCAN-D4": 47.9, "LC-ωPBE-D3(BJ)": 55.6, "CCSD(T)": 69.8, "ωB97M-V in C-PCM": 67.4}, {"member": "SiF₃–N(SiH₃)₂", "note": "Associative. Its record lists a doubt.", "ωB97M-V": 62.0, "PBE0-D3(BJ)": 60.4, "r²SCAN-D4": 52.0, "LC-ωPBE-D3(BJ)": 59.0, "CCSD(T)": 77.2, "ωB97M-V in C-PCM": 73.1}], "agreement": {"margin": 4.0, "all methods": {"on_each_member's_sign": {"agree": 3, "disagree": 0}, "on_each_pair's_order": {"agree": 1, "disagree": 0, "too_close_to_tell": 2}}, "PBE0-D3(BJ) against ωB97M-V": {"on_each_member's_sign": {"agree": 3, "disagree": 0}, "on_each_pair's_order": {"agree": 2, "disagree": 0, "too_close_to_tell": 1}, "mean_difference": -1.3, "mean_absolute_difference_as_percent_of_the_mean_size": 2.3, "mean_absolute_difference_in_changes_between_members_as_percent_of_their_mean_size": 5.7}, "r²SCAN-D4 against ωB97M-V": {"on_each_member's_sign": {"agree": 3, "disagree": 0}, "on_each_pair's_order": {"agree": 2, "disagree": 0, "too_close_to_tell": 1}, "mean_difference": -9.57, "mean_absolute_difference_as_percent_of_the_mean_size": 16.7, "mean_absolute_difference_in_changes_between_members_as_percent_of_their_mean_size": 11.5}, "LC-ωPBE-D3(BJ) against ωB97M-V": {"on_each_member's_sign": {"agree": 3, "disagree": 0}, "on_each_pair's_order": {"agree": 1, "disagree": 0, "too_close_to_tell": 2}, "mean_difference": -1.77, "mean_absolute_difference_as_percent_of_the_mean_size": 3.1, "mean_absolute_difference_in_changes_between_members_as_percent_of_their_mean_size": 23.0}, "CCSD(T) against ωB97M-V": {"on_each_member's_sign": {"agree": 3, "disagree": 0}, "on_each_pair's_order": {"agree": 2, "disagree": 0, "too_close_to_tell": 1}, "mean_difference": 13.6, "mean_absolute_difference_as_percent_of_the_mean_size": 23.8, "mean_absolute_difference_in_changes_between_members_as_percent_of_their_mean_size": 27.6}, "ωB97M-V in C-PCM against ωB97M-V": {"on_each_member's_sign": {"agree": 3, "disagree": 0}, "on_each_pair's_order": {"agree": 2, "disagree": 0, "too_close_to_tell": 1}, "mean_difference": 10.1, "mean_absolute_difference_as_percent_of_the_mean_size": 17.7, "mean_absolute_difference_in_changes_between_members_as_percent_of_their_mean_size": 26.4}}}, {"quantity": "the path's highest free energy above the separate reactants at 25 °C, in kJ/mol", "methods_and_checks": ["Each cluster is a free molecule, whose name gives the bond that breaks after a dash, or as atoms 1 and 2 of its SMILES, and one step's rate isn't a film's etch rate. The functionals' values are def2-TZVPD single points by PySCF 2.15.1, in SMD water unless another continuum is named, on B3LYP-D4's structures, which a learned potential proposed, and with B3LYP-D4's vibrations. Any CCSD(T) is Psi4 1.11's DLPNO, with MP2's correction to the basis limit and ωB97M-V's solvation. The separate reactants are the cluster alone, and the etchant with its waters, each at 1 mol/L but for water, which is pure. Every method's barrier is along the path whose top is the lowest found by ωB97M-V, though it may start from a minimum beside that path, and every method's highest free energy is on that same path, which needn't be the lowest by the other methods. These calculations missed their check against measurements. ωB97M-V's barriers are 13 kJ/mol (17%) off on average for molecules in water, and order 49 of 53 clearly different pairs rightly, but its differences are about as far off as the measured ones are large. Against films' etch rates it's 27 kJ/mol (30%) off for Si, Ge and their compounds, and 44 (54%) too low for metals' oxides. It orders only 24 of 35 clear pairs of films rightly, and wrongly makes nitride faster than silica in dilute HF, and Ge slower than Si in H₂O₂."], "members": [{"member": "SiF₃–OSiH₃", "ωB97M-V": 53.3, "PBE0-D3(BJ)": 52.2, "r²SCAN-D4": 43.6, "LC-ωPBE-D3(BJ)": 52.3, "CCSD(T)": 66.1, "ωB97M-V in C-PCM": 62.1}, {"member": "SiF₃–NHSiH₃", "ωB97M-V": 56.9, "PBE0-D3(BJ)": 55.7, "r²SCAN-D4": 47.9, "LC-ωPBE-D3(BJ)": 55.6, "CCSD(T)": 69.8, "ωB97M-V in C-PCM": 67.4}, {"member": "SiF₃–N(SiH₃)₂", "ωB97M-V": 62.0, "PBE0-D3(BJ)": 60.4, "r²SCAN-D4": 52.0, "LC-ωPBE-D3(BJ)": 59.0, "CCSD(T)": 77.2, "ωB97M-V in C-PCM": 73.1}], "agreement": {"margin": 4.0, "all methods": {"on_each_member's_sign": {"agree": 3, "disagree": 0}, "on_each_pair's_order": {"agree": 1, "disagree": 0, "too_close_to_tell": 2}}, "PBE0-D3(BJ) against ωB97M-V": {"on_each_member's_sign": {"agree": 3, "disagree": 0}, "on_each_pair's_order": {"agree": 2, "disagree": 0, "too_close_to_tell": 1}, "mean_difference": -1.3, "mean_absolute_difference_as_percent_of_the_mean_size": 2.3, "mean_absolute_difference_in_changes_between_members_as_percent_of_their_mean_size": 5.7}, "r²SCAN-D4 against ωB97M-V": {"on_each_member's_sign": {"agree": 3, "disagree": 0}, "on_each_pair's_order": {"agree": 2, "disagree": 0, "too_close_to_tell": 1}, "mean_difference": -9.57, "mean_absolute_difference_as_percent_of_the_mean_size": 16.7, "mean_absolute_difference_in_changes_between_members_as_percent_of_their_mean_size": 11.5}, "LC-ωPBE-D3(BJ) against ωB97M-V": {"on_each_member's_sign": {"agree": 3, "disagree": 0}, "on_each_pair's_order": {"agree": 1, "disagree": 0, "too_close_to_tell": 2}, "mean_difference": -1.77, "mean_absolute_difference_as_percent_of_the_mean_size": 3.1, "mean_absolute_difference_in_changes_between_members_as_percent_of_their_mean_size": 23.0}, "CCSD(T) against ωB97M-V": {"on_each_member's_sign": {"agree": 3, "disagree": 0}, "on_each_pair's_order": {"agree": 2, "disagree": 0, "too_close_to_tell": 1}, "mean_difference": 13.6, "mean_absolute_difference_as_percent_of_the_mean_size": 23.8, "mean_absolute_difference_in_changes_between_members_as_percent_of_their_mean_size": 27.6}, "ωB97M-V in C-PCM against ωB97M-V": {"on_each_member's_sign": {"agree": 3, "disagree": 0}, "on_each_pair's_order": {"agree": 2, "disagree": 0, "too_close_to_tell": 1}, "mean_difference": 10.1, "mean_absolute_difference_as_percent_of_the_mean_size": 17.7, "mean_absolute_difference_in_changes_between_members_as_percent_of_their_mean_size": 26.4}}}, {"quantity": "the free energy of the whole reaction with the neutral reagent, between separate molecules with no explicit water at 25 °C, in kJ/mol", "methods_and_checks": ["Each cluster is a free molecule, whose name gives the bond that breaks after a dash, or as atoms 1 and 2 of its SMILES, and one step's rate isn't a film's etch rate. The functionals' values are def2-TZVPD single points by PySCF 2.15.1, in SMD water unless another continuum is named, on B3LYP-D4's structures, which a learned potential proposed, and with B3LYP-D4's vibrations. Any CCSD(T) is Psi4 1.11's DLPNO, with MP2's correction to the basis limit and ωB97M-V's solvation. The separate reactants are the cluster alone, and the etchant with its waters, each at 1 mol/L but for water, which is pure.", "Against eight measured equilibria, ωB97M-V's net reactions are 28 kJ/mol (109%) too favourable for the four in which HF replaces a borate's OH, and 6 (47%) off on average for the rest."], "members": [{"member": "SiF₃–OSiH₃", "ωB97M-V": 1.5, "PBE0-D3(BJ)": 1.7, "r²SCAN-D4": 0.1, "LC-ωPBE-D3(BJ)": 3.7, "CCSD(T)": 4.0, "ωB97M-V in C-PCM": 2.2}, {"member": "SiF₃–NHSiH₃", "ωB97M-V": -30.4, "PBE0-D3(BJ)": -28.5, "r²SCAN-D4": -34.3, "LC-ωPBE-D3(BJ)": -26.5, "CCSD(T)": -30.7, "ωB97M-V in C-PCM": -35.9}, {"member": "SiF₃–N(SiH₃)₂", "ωB97M-V": -38.2, "PBE0-D3(BJ)": -36.5, "r²SCAN-D4": -42.2, "LC-ωPBE-D3(BJ)": -33.6, "CCSD(T)": -39.1, "ωB97M-V in C-PCM": -42.2}], "agreement": {"margin": 4.0, "all methods": {"on_each_member's_sign": {"agree": 2, "disagree": 0, "too_close_to_tell": 1}, "on_each_pair's_order": {"agree": 3, "disagree": 0}}, "PBE0-D3(BJ) against ωB97M-V": {"on_each_member's_sign": {"agree": 2, "disagree": 0, "too_close_to_tell": 1}, "on_each_pair's_order": {"agree": 3, "disagree": 0}, "mean_difference": 1.27, "mean_absolute_difference_as_percent_of_the_mean_size": 5.4, "mean_absolute_difference_in_changes_between_members_as_percent_of_their_mean_size": 4.3}, "r²SCAN-D4 against ωB97M-V": {"on_each_member's_sign": {"agree": 2, "disagree": 0, "too_close_to_tell": 1}, "on_each_pair's_order": {"agree": 3, "disagree": 0}, "mean_difference": -3.1, "mean_absolute_difference_as_percent_of_the_mean_size": 13.3, "mean_absolute_difference_in_changes_between_members_as_percent_of_their_mean_size": 6.5}, "LC-ωPBE-D3(BJ) against ωB97M-V": {"on_each_member's_sign": {"agree": 2, "disagree": 0, "too_close_to_tell": 1}, "on_each_pair's_order": {"agree": 3, "disagree": 0}, "mean_difference": 3.57, "mean_absolute_difference_as_percent_of_the_mean_size": 15.3, "mean_absolute_difference_in_changes_between_members_as_percent_of_their_mean_size": 6.0}, "CCSD(T) against ωB97M-V": {"on_each_member's_sign": {"agree": 2, "disagree": 0, "too_close_to_tell": 1}, "on_each_pair's_order": {"agree": 3, "disagree": 0}, "mean_difference": 0.433, "mean_absolute_difference_as_percent_of_the_mean_size": 5.3, "mean_absolute_difference_in_changes_between_members_as_percent_of_their_mean_size": 8.6}, "ωB97M-V in C-PCM against ωB97M-V": {"on_each_member's_sign": {"agree": 2, "disagree": 0, "too_close_to_tell": 1}, "on_each_pair's_order": {"agree": 3, "disagree": 0}, "mean_difference": -2.93, "mean_absolute_difference_as_percent_of_the_mean_size": 14.6, "mean_absolute_difference_in_changes_between_members_as_percent_of_their_mean_size": 15.6}}}]}